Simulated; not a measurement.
{"material": "SrSn₀.₇₅Ge₀.₂₅O₃/BaGeO₃ on Na₀.₅Ag₀.₅TaO₃(001)", "family": "junctions of perovskite oxides", "design": {"substrate": "Na0.5Ag0.5TaO3", "face": "001", "first": "SrSn0.75Ge0.25O3", "second": "BaGeO3"}, "method": "PAW at 520 eV. Each layer is relaxed in r²SCAN as a strained bulk crystal. Its band edges are those of a dielectric-dependent hybrid, which is PBE0 with its share of exact exchange set once to the inverse of the layer's electronic permittivity in r²SCAN. r²SCAN adds the shifts from a finer k-mesh and from spin–orbit coupling. The potentials at the atoms of an r²SCAN superlattice line up the two layers, whose middles are held while the interfaces relax, and the barriers are the mean of its two interfaces'.", "check_against_measurements": {"summary": "The barrier for holes was compared with five measured junctions (Schafranek et al., 2011; Treske et al., 2015; Baniecki et al., 2017; Kim et al., 2019; Hoffmann et al., 2026), which are too few for a verdict. Two of the five are photoemission values that their authors think 0.3 and 0.4 eV too small, and two more junctions were left out since laboratories disagree. Its mean error was 0.58 eV in a value, more than the measured values' mean size of 0.34 eV, and 0.43 eV in a change between two junctions, which beats predicting no change (0.73 eV) only through one of the five. Two barriers calculated as 1.1 eV were measured as 0.16 and 0.30 eV, and one calculated as −0.54 eV as 0.15 eV. HSE06, which hadn't been chosen beforehand, did better on the same five, with 0.37 eV in a value and 0.16 eV in a change. The barrier for electrons did worse than predicting no change, with a mean error of 1.2 eV on six junctions, whose values were derived from valence offsets and gaps, or from tunnelling fits that their authors call underestimates (Kim et al., 2017 and 2019; Cho et al., 2021). Alloys and the gaps are unchecked.", "properties": {"barrier for holes": {"bar": "missed, with too few cases, an error in a change of 0.43 eV, against a bar of 0.35 and 0.73 for predicting no change, and an error in a value of 0.58 eV, against a bar of 0.17", "least_change_taken_as_resolved": "0.75 eV"}}, "failed": {"barrier for electrons": "an error in a change of 0.83 eV, against a bar of 0.13 and 0.27 for predicting no change"}}, "no_result": "A layer has next to no gap in r²SCAN, so it has no permittivity to set the hybrid by.", "run_times": ["r²SCAN relaxation of a strained layer in the DFT code, 4 runs (20 atoms): 24 to 96 s each on 16 vCPUs (AMD EPYC, Intel Xeon).", "r²SCAN bands and permittivity of a strained layer in the DFT code (20 atoms): 187 s on 16 vCPUs (Intel Xeon).", "r²SCAN bands and permittivity of a strained layer in the DFT code, with no result: 11 s on 16 vCPUs (Intel Xeon).", "r²SCAN relaxation of the superlattice (120 atoms): 248 s on 16 vCPUs (Intel Xeon)."]}